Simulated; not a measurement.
{"formula": "Al2O3", "space_group": "C2/m", "property": "electric field gradients and quadrupole couplings", "method": {"name": "r²SCAN", "program": "dft", "known_error": "In our tests on 74 crystals, 83 quadrupole couplings of various elements lay typically 10% from the measured ones, and within 25% four times in five, though small ones can be far off."}, "notes": ["The gradients are for atoms at rest. Vzz is the tensor's principal value of largest size. A coupling is the size of eQVzz/h, for the isotope's tabulated quadrupole moment Q (Stone, IAEA, INDC(NDS)-0833, 2021). A site's number counts its element's sites in the structure's order.", "The remaining notes are on the crystal's structure and ground state.", "A crystal with this formula and space group has been made, but this one began from another, predicted structure, and needn't have the same arrangement of atoms.", "The gap in r²SCAN is typically 20 to 30% too narrow, by our tests."], "caution": "Some of these results are doubtful; see the notes after them.", "structure": {"cell": {"a": 9.663, "b": 5.623, "c": 13.546, "beta": 90.57}, "sites": [["Al", "4e", 0.25, 0.25, 0], ["Al", "4i", 0.0027, 0, 0.1224], ["Al", "4i", 0.1664, 0, 0.6609], ["Al", "4i", 0.3246, 0, 0.2072], ["Al", "4i", 0.3329, 0, 0.4528], ["Al", "4i", 0.348, 0, 0.8396], ["Al", "8j", 0.0791, 0.2445, 0.34], ["O", "4i", 0.0037, 0, 0.7418], ["O", "4i", 0.1638, 0, 0.4063], ["O", "4i", 0.177, 0, 0.9165], ["O", "4i", 0.3211, 0, 0.0791], ["O", "4i", 0.3361, 0, 0.5874], ["O", "4i", 0.4945, 0, 0.7475], ["O", "8j", 0.0846, 0.2477, 0.5938], ["O", "8j", 0.0953, 0.2509, 0.0862], ["O", "8j", 0.2394, 0.2711, 0.2544]], "relaxed_in": "r²SCAN", "starting_structure": "a calculated one from the Alexandria database"}, "values": {"sites": {"Al1": {"Vzz_1e21_V_per_m2": 1.54, "asymmetry": 0.79, "Vzz_axis": "towards a neighbouring O", "isotope": "27Al", "quadrupole_coupling_size_MHz": 5.47, "highest_NQR_line_MHz": 1.5}, "Al2": {"Vzz_1e21_V_per_m2": 2.44, "asymmetry": 0.21, "Vzz_axis": "at 79° to its shortest bond (to O)", "isotope": "27Al", "quadrupole_coupling_size_MHz": 8.66, "highest_NQR_line_MHz": 2.58}, "Al3": {"Vzz_1e21_V_per_m2": 1.41, "asymmetry": 0.76, "Vzz_axis": "towards a neighbouring O", "isotope": "27Al", "quadrupole_coupling_size_MHz": 5.0, "highest_NQR_line_MHz": 1.38}, "Al4": {"Vzz_1e21_V_per_m2": -2.23, "asymmetry": 0.06, "Vzz_axis": "towards a neighbouring O", "isotope": "27Al", "quadrupole_coupling_size_MHz": 7.92, "highest_NQR_line_MHz": 2.37}, "Al5": {"Vzz_1e21_V_per_m2": 0.74, "asymmetry": 0.16, "Vzz_axis": "along c (towards a neighbouring O)", "isotope": "27Al", "quadrupole_coupling_size_MHz": 2.62, "highest_NQR_line_MHz": 0.782}, "Al6": {"Vzz_1e21_V_per_m2": -1.64, "asymmetry": 0.76, "Vzz_axis": "along b", "isotope": "27Al", "quadrupole_coupling_size_MHz": 5.83, "highest_NQR_line_MHz": 1.61}, "Al7": {"Vzz_1e21_V_per_m2": -1.34, "asymmetry": 0.95, "Vzz_axis": "at 27° to its shortest bond (to O)", "isotope": "27Al", "quadrupole_coupling_size_MHz": 4.76, "highest_NQR_line_MHz": 1.27}, "O1": {"Vzz_1e21_V_per_m2": 2.85, "asymmetry": 0.12, "isotope": "17O", "quadrupole_coupling_size_MHz": 1.76, "highest_NQR_line_MHz": 0.528}, "O2": {"Vzz_1e21_V_per_m2": -5.95, "asymmetry": 0.4, "isotope": "17O", "quadrupole_coupling_size_MHz": 3.68, "highest_NQR_line_MHz": 1.07}, "O3": {"Vzz_1e21_V_per_m2": 3.49, "asymmetry": 0.07, "isotope": "17O", "quadrupole_coupling_size_MHz": 2.16, "highest_NQR_line_MHz": 0.648}, "O4": {"Vzz_1e21_V_per_m2": -6.96, "asymmetry": 0.55, "isotope": "17O", "quadrupole_coupling_size_MHz": 4.31, "highest_NQR_line_MHz": 1.23}, "O5": {"Vzz_1e21_V_per_m2": 2.5, "asymmetry": 0.07, "isotope": "17O", "quadrupole_coupling_size_MHz": 1.54, "highest_NQR_line_MHz": 0.463}, "O6": {"Vzz_1e21_V_per_m2": 3.54, "asymmetry": 0.25, "isotope": "17O", "quadrupole_coupling_size_MHz": 2.19, "highest_NQR_line_MHz": 0.649}, "O7": {"Vzz_1e21_V_per_m2": -6.04, "asymmetry": 0.44, "isotope": "17O", "quadrupole_coupling_size_MHz": 3.74, "highest_NQR_line_MHz": 1.08}, "O8": {"Vzz_1e21_V_per_m2": -6.6, "asymmetry": 0.55, "isotope": "17O", "quadrupole_coupling_size_MHz": 4.09, "highest_NQR_line_MHz": 1.16}, "O9": {"Vzz_1e21_V_per_m2": 3.84, "asymmetry": 0.44, "isotope": "17O", "quadrupole_coupling_size_MHz": 2.38, "highest_NQR_line_MHz": 0.689}}}, "ground_state": {"method": "r²SCAN", "program": "dft", "energy_above_hull_meV_per_atom": 53, "magnetic_order": "none"}, "notes_on_the_results": {"notes": ["By Löwdin's projections, Al2's p orbital along the axis of Vzz holds 0.38 electrons, and the two across it 0.39 each on average; Al4's p orbital along the axis of Vzz holds 0.38 electrons, and the two across it 0.38 each on average; Al6's p orbital along the axis of Vzz holds 0.43 electrons, and the two across it 0.40 each on average. These counts move charge from anions to cations, so they compare only between sites with like neighbours, and to about 0.03 electron. In our tests an imbalance of under 0.2 electron followed the gradient poorly.", "Where the asymmetry is near 1, Vzz's sign and axis say little.", "The remaining notes are on the crystal's structure and ground state.", "The crystal lies 53 meV per atom above another structure of this formula, a measured one (COD 2300448) in space group R-3c."]}, "run_times": {"this_property": ["r²SCAN single point with electric field gradients (40 atoms, 120 k-points): 10 s on 16 vCPUs (AMD EPYC).", "r²SCAN single point (40 atoms, 120 k-points): 16 s on 16 vCPUs (AMD EPYC).", "Together these used 6.9 vCPU-minutes."]}}